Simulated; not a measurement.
{"material": "HfRh on Si(111)", "family": "metallic compounds on silicon and germanium", "design": {"semiconductor": "Si", "face": "(111)", "contact": "HfRh"}, "name": "HfRh on Si(111)", "semiconductor": "Si", "semiconductor_face": "(111)", "contact": "HfRh", "contact_structure": "relaxed from COD 1522742", "contact_space_group": "Pm-3m", "spin": "none, so any magnetic order is left out", "terminating_element": null, "segregated_element": null, "method": "Periodic cells of alternating semiconductor and contact, each with two interfaces and its own orientation of the contact, which takes the strain. The learned potential PET-MAD chose each cell's endings and arrangement. Our DFT code then relaxed all but the semiconductor's middle in r²SCAN (PAW, 480 eV). A barrier joins r²SCAN's Fermi level to the bulk's HSE06 band edges through the electrostatic potential in that middle, with spin–orbit coupling in the valence edge. It and the interface energy are means of the cell's two interfaces. The interface energy is against the bulk semiconductor and the strained contact, whose strain energy is the learned potential's, at the chemical potentials given, which are in the middle of any range that is left free, and against the pure element for any added atoms. That with no reservoir has each cell at the potentials that favour it least, of those that the two crystals allow. A relaxation has settled once its forces are under 0.12 eV/Å and the next step promises under 0.03 eV, or once they are under 0.35 eV/Å and two steps have gained under 0.03 eV.", "check_against_measurements": {"summary": "This method failed its comparison with measurements on such contacts. Against published barriers of 12 compound contacts on Si and Ge, half of them sputtered nitrides and most with one reading, it was 0.30 eV off (root mean square). The difference between two contacts was 0.36 eV off, which is worse than the 0.26 eV of predicting none, and had the right sign in only 7 of 18 pairs that differ by 0.2 eV or more. Three of the nitrides, including the worst miss, had an amorphous layer at the interface, which the calculation lacks, but it fails without them too. SiGe and interface energies are unchecked. So these values are this method's, and aren't known to be a real contact's.", "properties": {}}, "notes": ["every interface is clean and at 0 K; the search lets the outer 3 to 4 Å of each crystal mix, which for a reactive metal can take up most or all of the contact, as that may be only 11 Å thick", "the search is short and can miss the lowest arrangement, and the barriers have no image lowering or band bending", "the k-mesh is shifted to leave out the zone's centre, so states at a band's very edge aren't sampled; a negative barrier means that the Fermi level lies in the band, and its size is rough", "VASP supplied the band edges' small steps from the k-mesh to the true extrema, and the spin–orbit shift"], "caution": "Some of these results are doubtful; see the notes after them.", "electron_barrier_eV": 0.51, "hole_barrier_eV": 0.61, "hse06_band_gap_eV": 1.12, "interface_energy_J_per_m2": -0.15, "interface_energy_with_no_reservoir_J_per_m2": 0.62, "values_are": "means over the cells", "cells_without_a_result": 0, "barrier_standard_error_eV": 0.07, "barrier_standard_error_is": "from the difference between a cell's two interfaces", "chemical_potentials_against_the_elements_eV": {"Si": 0.0, "Hf": -0.87, "Rh": -0.87}, "cells": [{"contact_face": "(100)", "contact_strains_percent": [2.4, -1.5], "area_angstrom2": 64.1, "formula": "Hf24Rh34Si73", "electron_barrier_eV": 0.47, "hole_barrier_eV": 0.65, "interface_energy_J_per_m2": -0.01, "rough_electron_barriers_at_the_semiconductors_upper_and_lower_faces_from_the_field_in_its_middle_eV": [0.42, 0.52], "depth_of_the_deepest_atom_whose_bonding_differs_from_the_bulks_angstrom": 3.9, "k_mesh": [4, 4, 1], "largest_force_eV_per_angstrom": 0.108, "relaxation_settled": true, "thickest_mixed_layer_angstrom": 2.3, "contact_atoms": 58, "contact_atoms_over_3.6_angstrom_from_the_semiconductors": 30, "structure_from_the_learned_potential": {"lattice_angstrom": [[0.0, 6.662, 0.0], [-9.616, -3.331, 0.0], [-0.066, 0.476, 37.076]], "species": ["Rh", "Rh", "Rh", "Rh", "Rh", "Rh", "Hf", "Hf", "Hf", "Hf", "Hf", "Hf", "Rh", "Rh", "Rh", "Rh", "Rh", "Rh", "Si", "Si", "Si", "Si", "Si", "Rh", "Rh", "Si", "Si", "Si", "Si", "Si", "Si", "Si", "Si", "Si", "Si", "Si", "Si", "Si", "Si", "Si", "Si", "Si", "Si", "Si", "Si", "Si", "Si", "Si", "Si", "Si", "Si", "Si", "Si", "Si", "Si", "Si", "Si", "Si", "Si", "Si", "Si", "Si", "Si", "Si", "Si", "Si", "Si", "Si", "Si", "Si", "Si", "Si", "Si", "Si", "Si", "Si", "Si", "Si", "Si", "Si", "Si", "Si", "Si", "Si", "Si", "Rh", "Rh", "Si", "Si", "Si", "Si", "Si", "Si", "Rh", "Rh", "Si", "Si", "Rh", "Rh", "Rh", "Rh", "Hf", "Hf", "Hf", "Hf", "Hf", "Hf", "Rh", "Rh", "Rh", "Rh", "Rh", "Rh", "Hf", "Hf", "Hf", "Hf", "Hf", "Hf", "Rh", "Rh", "Rh", "Rh", "Rh", "Rh", "Hf", "Hf", "Hf", "Hf", "Hf", "Hf"], "cartesian_positions_angstrom": [[-8.184, 1.957, -15.124], [-5.29, 5.31, -15.166], [-1.925, 1.729, -14.87], [-5.048, 1.783, -14.968], [-8.411, -1.554, -14.97], [-1.895, 4.747, -14.612], [-3.595, -0.136, -13.412], [-0.242, 6.559, -13.392], [-6.61, 3.619, -13.458], [-6.819, 0.273, -13.462], [-3.522, 3.242, -12.955], [-0.29, 3.256, -12.945], [-1.931, 1.201, -11.838], [-1.922, 5.145, -11.716], [-5.054, 1.481, -11.71], [-8.404, -1.852, -11.685], [-5.562, -1.273, -11.694], [-7.902, 2.059, -11.733], [-1.919, 3.075, -10.605], [-6.177, 3.36, -10.675], [-7.284, 0.046, -10.681], [-3.67, -0.229, -10.552], [-0.169, 6.427, -10.549], [-9.52, 0.641, -9.917], [-3.936, 3.966, -9.917], [-1.914, 3.379, -8.231], [-5.785, 3.365, -8.291], [-7.665, 0.035, -8.293], [-0.004, 0.098, -8.227], [-3.83, 0.096, -8.228], [0.026, 4.549, -7.468], [-3.856, 4.546, -7.471], [-5.774, 1.172, -7.468], [-7.676, -2.158, -7.468], [-1.918, 1.174, -7.432], [-7.693, -2.221, -5.104], [-3.846, 4.442, -5.104], [-5.77, 1.11, -5.104], [0.0, 4.442, -5.104], [-1.923, 1.11, -5.104], [-5.77, -1.11, -4.318], [-1.923, 5.552, -4.318], [-3.846, 2.221, -4.318], [-7.693, 2.221, -4.318], [0.0, 2.221, -4.318], [-5.77, -1.11, -1.963], [-1.923, 5.552, -1.963], [-3.846, 2.221, -1.963], [-7.693, 2.221, -1.963], [0.0, 2.221, -1.963], [-3.846, 0.0, -1.178], [0.0, 6.662, -1.178], [-1.923, 3.331, -1.178], [-5.77, 3.331, -1.178], [-7.693, 0.0, -1.178], [-3.846, 0.0, 1.178], [0.0, 6.662, 1.178], [-1.923, 3.331, 1.178], [-5.77, 3.331, 1.178], [-7.693, 0.0, 1.178], [-1.923, 1.11, 1.963], [-7.693, -2.221, 1.963], [0.0, 4.442, 1.963], [-3.846, 4.442, 1.963], [-5.77, 1.11, 1.963], [-1.923, 1.11, 4.318], [-7.693, -2.221, 4.318], [0.0, 4.442, 4.318], [-3.846, 4.442, 4.318], [-5.77, 1.11, 4.318], [0.0, 2.221, 5.104], [-5.77, -1.11, 5.104], [-7.693, 2.221, 5.104], [-1.923, 5.552, 5.104], [-3.846, 2.221, 5.104], [-1.935, 5.535, 7.417], [-7.714, 2.13, 7.431], [-5.743, -1.205, 7.439], [-3.855, 2.151, 7.542], [0.022, 2.093, 7.511], [-5.841, 3.245, 8.218], [-7.598, -0.066, 8.21], [-3.855, -0.098, 8.282], [-9.621, 3.201, 8.267], [-1.946, 3.377, 8.291], [-3.881, 3.879, 9.734], [-9.566, -0.054, 9.638], [-6.206, 2.995, 10.567], [-7.317, -0.379, 10.63], [-9.634, 3.104, 10.637], [-3.934, -0.316, 10.636], [-1.861, 3.812, 10.836], [-1.987, 0.674, 11.423], [-7.85, -2.462, 11.734], [-5.719, 0.922, 11.71], [-4.126, 2.692, 11.788], [-9.412, -0.722, 11.904], [-5.191, 4.851, 12.042], [-8.468, 1.48, 11.966], [-1.996, 2.534, 12.857], [-1.931, 5.33, 12.682], [-6.681, 2.683, 13.613], [-6.94, -0.629, 13.682], [-3.792, 0.661, 13.795], [-0.218, 0.65, 13.855], [-3.796, 4.095, 14.187], [-0.178, 4.091, 14.216], [-2.002, 2.363, 15.752], [-1.99, 5.713, 15.664], [-5.078, 2.273, 15.791], [-8.552, -1.07, 15.83], [-8.47, 2.486, 15.796], [-5.091, -0.827, 15.791], [-0.393, 4.015, 17.381], [-3.588, 4.024, 17.363], [-6.749, 4.043, 17.063], [-0.443, 0.672, 17.28], [-3.546, 0.692, 17.261], [-6.844, 0.699, 17.066], [-8.451, -1.049, 18.923], [-1.993, 2.44, 19.002], [-5.151, 2.304, 18.912], [-8.385, 2.406, 18.849], [-2.0, 5.594, 18.963], [-5.218, -0.928, 18.836], [-0.375, 3.984, 20.708], [-3.599, 4.011, 20.717], [-6.763, 4.028, 20.357], [-0.421, 0.623, 20.515], [-3.567, 0.647, 20.493], [-6.84, 0.702, 20.346]]}, "structure_relaxed_in_r2scan": {"lattice_angstrom": [[0.0, 6.662, 0.0], [-9.616, -3.331, 0.0], [-0.055, 0.433, 37.108]], "species": ["Rh", "Rh", "Rh", "Rh", "Rh", "Rh", "Hf", "Hf", "Hf", "Hf", "Hf", "Hf", "Rh", "Rh", "Rh", "Rh", "Rh", "Rh", "Si", "Si", "Si", "Si", "Si", "Rh", "Rh", "Si", "Si", "Si", "Si", "Si", "Si", "Si", "Si", "Si", "Si", "Si", "Si", "Si", "Si", "Si", "Si", "Si", "Si", "Si", "Si", "Si", "Si", "Si", "Si", "Si", "Si", "Si", "Si", "Si", "Si", "Si", "Si", "Si", "Si", "Si", "Si", "Si", "Si", "Si", "Si", "Si", "Si", "Si", "Si", "Si", "Si", "Si", "Si", "Si", "Si", "Si", "Si", "Si", "Si", "Si", "Si", "Si", "Si", "Si", "Si", "Rh", "Rh", "Si", "Si", "Si", "Si", "Si", "Si", "Rh", "Rh", "Si", "Si", "Rh", "Rh", "Rh", "Rh", "Hf", "Hf", "Hf", "Hf", "Hf", "Hf", "Rh", "Rh", "Rh", "Rh", "Rh", "Rh", "Hf", "Hf", "Hf", "Hf", "Hf", "Hf", "Rh", "Rh", "Rh", "Rh", "Rh", "Rh", "Hf", "Hf", "Hf", "Hf", "Hf", "Hf"], "cartesian_positions_angstrom": [[-8.176, 1.928, -15.216], [-5.331, 5.326, -15.266], [-1.918, 1.564, -14.895], [-5.062, 1.636, -14.979], [-8.405, -1.695, -14.968], [-1.865, 4.787, -14.757], [-3.694, -0.262, -13.424], [-0.168, 6.449, -13.395], [-6.513, 3.643, -13.422], [-6.898, 0.28, -13.422], [-3.472, 3.175, -13.008], [-0.32, 3.196, -12.948], [-1.932, 1.177, -11.846], [-1.939, 5.114, -11.794], [-5.053, 1.502, -11.895], [-8.392, -1.854, -11.859], [-5.641, -1.234, -11.507], [-7.825, 2.096, -11.574], [-1.93, 3.073, -10.595], [-6.035, 3.315, -10.641], [-7.455, 0.001, -10.658], [-3.645, -0.178, -10.588], [-0.198, 6.483, -10.581], [-9.594, 0.784, -9.833], [-3.878, 4.092, -9.807], [-1.922, 3.407, -8.22], [-5.786, 3.4, -8.252], [-7.679, 0.069, -8.262], [-0.019, 0.124, -8.252], [-3.822, 0.128, -8.254], [0.016, 4.588, -7.442], [-3.859, 4.593, -7.442], [-5.764, 1.189, -7.476], [-7.7, -2.137, -7.476], [-1.918, 1.199, -7.435], [-7.693, -2.221, -5.104], [-3.846, 4.442, -5.104], [-5.77, 1.11, -5.104], [0.0, 4.442, -5.104], [-1.923, 1.11, -5.104], [-5.77, -1.11, -4.318], [-1.923, 5.552, -4.318], [-3.846, 2.221, -4.318], [-7.693, 2.221, -4.318], [0.0, 2.221, -4.318], [-5.77, -1.11, -1.963], [-1.923, 5.552, -1.963], [-3.846, 2.221, -1.963], [-7.693, 2.221, -1.963], [0.0, 2.221, -1.963], [-3.846, 0.0, -1.178], [0.0, 6.662, -1.178], [-1.923, 3.331, -1.178], [-5.77, 3.331, -1.178], [-7.693, 0.0, -1.178], [-3.846, 0.0, 1.178], [0.0, 6.662, 1.178], [-1.923, 3.331, 1.178], [-5.77, 3.331, 1.178], [-7.693, 0.0, 1.178], [-1.923, 1.11, 1.963], [-7.693, -2.221, 1.963], [0.0, 4.442, 1.963], [-3.846, 4.442, 1.963], [-5.77, 1.11, 1.963], [-1.923, 1.11, 4.318], [-7.693, -2.221, 4.318], [0.0, 4.442, 4.318], [-3.846, 4.442, 4.318], [-5.77, 1.11, 4.318], [0.0, 2.221, 5.104], [-5.77, -1.11, 5.104], [-7.693, 2.221, 5.104], [-1.923, 5.552, 5.104], [-3.846, 2.221, 5.104], [-1.933, 5.511, 7.425], [-7.697, 2.146, 7.432], [-5.732, -1.188, 7.438], [-3.843, 2.153, 7.526], [0.02, 2.103, 7.515], [-5.81, 3.26, 8.197], [-7.592, -0.049, 8.2], [-3.84, -0.088, 8.279], [-9.621, 3.192, 8.256], [-1.946, 3.357, 8.306], [-3.908, 4.018, 9.729], [-9.547, -0.004, 9.652], [-6.165, 3.087, 10.553], [-7.301, -0.318, 10.627], [-9.609, 3.128, 10.612], [-3.948, -0.265, 10.65], [-1.864, 3.868, 10.827], [-1.974, 0.712, 11.377], [-7.824, -2.426, 11.674], [-5.72, 0.986, 11.662], [-4.107, 2.75, 11.766], [-9.39, -0.7, 11.91], [-5.131, 4.903, 12.132], [-8.507, 1.512, 12.002], [-1.988, 2.568, 12.854], [-1.944, 5.348, 12.667], [-6.672, 2.67, 13.603], [-6.944, -0.664, 13.711], [-3.761, 0.661, 13.721], [-0.242, 0.65, 13.807], [-3.763, 4.104, 14.231], [-0.181, 4.121, 14.235], [-2.002, 2.406, 15.784], [-1.976, 5.779, 15.634], [-5.057, 2.294, 15.793], [-8.596, -1.068, 15.858], [-8.458, 2.576, 15.739], [-5.057, -0.736, 15.741], [-0.385, 4.024, 17.44], [-3.566, 4.058, 17.432], [-6.736, 4.095, 17.043], [-0.463, 0.641, 17.283], [-3.532, 0.696, 17.26], [-6.861, 0.729, 17.022], [-8.478, -1.118, 18.942], [-2.012, 2.301, 18.964], [-5.127, 2.284, 18.917], [-8.263, 2.488, 18.723], [-1.987, 5.264, 19.259], [-5.305, -0.846, 18.739], [-0.345, 3.787, 20.768], [-3.624, 3.852, 20.81], [-6.733, 3.997, 20.382], [-0.397, 0.457, 20.474], [-3.566, 0.504, 20.458], [-6.867, 0.681, 20.338]]}}, {"contact_face": "(100)", "contact_strains_percent": [6.2, -2.3], "area_angstrom2": 76.9, "formula": "Hf30Rh37Si84", "electron_barrier_eV": 0.35, "hole_barrier_eV": 0.77, "interface_energy_J_per_m2": -0.19, "depth_of_the_deepest_atom_whose_bonding_differs_from_the_bulks_angstrom": 3.9, "k_mesh": [4, 4, 1], "largest_force_eV_per_angstrom": 0.091, "relaxation_settled": true, "thickest_mixed_layer_angstrom": 1.4, "contact_atoms": 67, "contact_atoms_over_3.6_angstrom_from_the_semiconductors": 35, "structure_from_the_learned_potential": {"lattice_angstrom": [[-7.693, 0.0, 0.0], [1.923, -9.993, 0.0], [0.95, -1.929, 36.14]], "species": ["Rh", "Rh", "Rh", "Rh", "Rh", "Rh", "Rh", "Hf", "Hf", "Hf", "Hf", "Hf", "Hf", "Hf", "Rh", "Rh", "Rh", "Rh", "Rh", "Rh", "Rh", "Si", "Si", "Si", "Si", "Si", "Si", "Hf", "Rh", "Si", "Si", "Si", "Si", "Si", "Si", "Si", "Si", "Si", "Si", "Si", "Si", "Si", "Si", "Si", "Si", "Si", "Si", "Si", "Si", "Si", "Si", "Si", "Si", "Si", "Si", "Si", "Si", "Si", "Si", "Si", "Si", "Si", "Si", "Si", "Si", "Si", "Si", "Si", "Si", "Si", "Si", "Si", "Si", "Si", "Si", "Si", "Si", "Si", "Si", "Si", "Si", "Si", "Si", "Si", "Si", "Si", "Si", "Si", "Si", "Si", "Si", "Si", "Si", "Si", "Si", "Si", "Si", "Si", "Si", "Si", "Si", "Hf", "Rh", "Si", "Si", "Si", "Si", "Si", "Rh", "Rh", "Si", "Rh", "Rh", "Rh", "Rh", "Rh", "Hf", "Hf", "Hf", "Hf", "Hf", "Hf", "Hf", "Rh", "Rh", "Rh", "Rh", "Rh", "Rh", "Rh", "Hf", "Hf", "Hf", "Hf", "Hf", "Hf", "Hf", "Rh", "Rh", "Rh", "Rh", "Rh", "Rh", "Rh", "Hf", "Hf", "Hf", "Hf", "Hf", "Hf", "Hf"], "cartesian_positions_angstrom": [[0.972, -5.035, -15.023], [-5.302, -7.841, -15.206], [-0.649, -2.227, -14.929], [-3.674, -3.635, -14.949], [-0.156, -9.418, -14.792], [-1.637, -6.609, -14.615], [-4.808, -0.848, -14.643], [-4.035, -5.941, -13.586], [-7.166, -0.116, -13.585], [-5.859, -3.129, -13.36], [0.586, -7.204, -13.31], [-1.208, -4.312, -13.121], [-2.706, -1.55, -13.099], [-2.253, -8.718, -12.749], [-4.747, -7.938, -12.058], [0.498, -9.414, -11.776], [-0.162, -2.119, -11.767], [-5.199, -1.147, -11.735], [-3.802, -3.875, -11.806], [-2.072, -6.233, -11.578], [-6.155, -5.427, -11.607], [-0.078, -7.334, -10.685], [-3.244, -0.36, -10.572], [-5.882, -3.184, -10.595], [-5.14, -9.976, -10.591], [-2.178, -2.64, -10.589], [-4.151, -6.121, -10.555], [-0.474, -4.724, -10.03], [-3.072, -8.74, -10.036], [-7.651, -0.039, -8.28], [-3.83, -0.002, -8.264], [-0.01, -6.801, -8.264], [-3.874, -6.667, -8.292], [-5.866, -3.373, -8.238], [-2.009, -3.255, -8.233], [-1.954, -5.566, -7.502], [-3.857, -8.893, -7.484], [-5.811, -5.606, -7.46], [-3.96, -2.222, -7.456], [0.028, -8.982, -7.434], [-0.048, -2.219, -7.434], [0.0, -2.221, -5.104], [0.0, -8.883, -5.104], [-3.846, -2.221, -5.104], [-3.846, -8.883, -5.104], [-5.77, -5.552, -5.104], [-1.923, -5.552, -5.104], [-5.77, -1.11, -4.318], [-5.77, -7.773, -4.318], [-1.923, -1.11, -4.318], [-1.923, -7.773, -4.318], [-3.846, -4.442, -4.318], [0.0, -4.442, -4.318], [-5.77, -1.11, -1.963], [-5.77, -7.773, -1.963], [-1.923, -1.11, -1.963], [-1.923, -7.773, -1.963], [-3.846, -4.442, -1.963], [0.0, -4.442, -1.963], [-3.846, 0.0, -1.178], [-3.846, -6.662, -1.178], [0.0, 0.0, -1.178], [0.0, -6.662, -1.178], [-1.923, -3.331, -1.178], [-5.77, -3.331, -1.178], [-3.846, 0.0, 1.178], [-3.846, -6.662, 1.178], [0.0, 0.0, 1.178], [0.0, -6.662, 1.178], [-1.923, -3.331, 1.178], [-5.77, -3.331, 1.178], [0.0, -8.883, 1.963], [-1.923, -5.552, 1.963], [-3.846, -8.883, 1.963], [-5.77, -5.552, 1.963], [0.0, -2.221, 1.963], [-3.846, -2.221, 1.963], [0.0, -8.883, 4.318], [-1.923, -5.552, 4.318], [-3.846, -8.883, 4.318], [-5.77, -5.552, 4.318], [0.0, -2.221, 4.318], [-3.846, -2.221, 4.318], [-5.77, -7.773, 5.104], [0.0, -4.442, 5.104], [-1.923, -7.773, 5.104], [-3.846, -4.442, 5.104], [-5.77, -1.11, 5.104], [-1.923, -1.11, 5.104], [-0.021, -4.36, 7.422], [-5.706, -1.176, 7.442], [-3.87, -4.433, 7.434], [-1.925, -1.095, 7.461], [-5.708, -7.735, 7.448], [-1.765, -7.635, 7.591], [-7.594, -0.061, 8.16], [-1.98, -3.323, 8.212], [-5.788, -3.365, 8.27], [-1.985, -9.954, 8.29], [-3.883, -6.575, 8.386], [0.224, -6.452, 8.413], [0.144, -8.834, 9.612], [-2.78, -8.007, 9.861], [-2.343, -3.563, 10.504], [-5.985, -4.025, 10.533], [-7.494, -0.426, 10.551], [-3.774, -0.506, 10.636], [-5.003, -7.869, 10.778], [0.784, -6.413, 10.831], [-4.021, -5.568, 10.863], [-1.657, -6.195, 11.031], [-4.264, -2.66, 11.688], [-1.722, -1.308, 11.633], [-0.372, -4.111, 11.781], [-3.711, -9.799, 11.878], [-1.098, -8.501, 12.017], [-6.827, -2.021, 12.884], [1.357, -9.024, 12.926], [-3.408, -7.411, 13.101], [-5.374, -4.913, 13.101], [-2.362, -3.58, 13.313], [-3.631, -0.601, 13.608], [-0.397, -6.357, 13.47], [-1.149, -1.336, 14.542], [-4.859, -2.726, 14.745], [-5.778, -6.885, 14.863], [-4.301, -9.71, 14.744], [0.078, -4.136, 14.842], [-1.623, -8.308, 15.054], [-2.93, -5.446, 15.07], [-4.188, -0.498, 16.809], [0.802, -9.121, 16.134], [-3.754, -7.594, 16.418], [-2.26, -3.189, 16.443], [-6.982, -1.906, 16.235], [-0.639, -6.193, 16.538], [-5.266, -4.641, 16.501], [-4.706, -9.701, 17.778], [-1.166, -8.37, 18.117], [-5.988, -6.871, 18.014], [-4.167, -2.678, 18.377], [-1.632, -1.136, 18.033], [-2.845, -5.461, 18.114], [0.087, -4.102, 18.012], [-3.788, -0.502, 20.09], [1.088, -9.125, 19.564], [-3.531, -7.705, 19.467], [-1.95, -3.338, 19.727], [-6.653, -1.934, 19.363], [-0.501, -6.303, 19.759], [-5.105, -4.767, 19.676]]}, "structure_relaxed_in_r2scan": {"lattice_angstrom": [[-7.693, 0.0, 0.0], [1.923, -9.993, 0.0], [0.793, -1.857, 36.13]], "species": ["Rh", "Rh", "Rh", "Rh", "Rh", "Rh", "Rh", "Hf", "Hf", "Hf", "Hf", "Hf", "Hf", "Hf", "Rh", "Rh", "Rh", "Rh", "Rh", "Rh", "Rh", "Si", "Si", "Si", "Si", "Si", "Si", "Hf", "Rh", "Si", "Si", "Si", "Si", "Si", "Si", "Si", "Si", "Si", "Si", "Si", "Si", "Si", "Si", "Si", "Si", "Si", "Si", "Si", "Si", "Si", "Si", "Si", "Si", "Si", "Si", "Si", "Si", "Si", "Si", "Si", "Si", "Si", "Si", "Si", "Si", "Si", "Si", "Si", "Si", "Si", "Si", "Si", "Si", "Si", "Si", "Si", "Si", "Si", "Si", "Si", "Si", "Si", "Si", "Si", "Si", "Si", "Si", "Si", "Si", "Si", "Si", "Si", "Si", "Si", "Si", "Si", "Si", "Si", "Si", "Si", "Si", "Hf", "Rh", "Si", "Si", "Si", "Si", "Si", "Rh", "Rh", "Si", "Rh", "Rh", "Rh", "Rh", "Rh", "Hf", "Hf", "Hf", "Hf", "Hf", "Hf", "Hf", "Rh", "Rh", "Rh", "Rh", "Rh", "Rh", "Rh", "Hf", "Hf", "Hf", "Hf", "Hf", "Hf", "Hf", "Rh", "Rh", "Rh", "Rh", "Rh", "Rh", "Rh", "Hf", "Hf", "Hf", "Hf", "Hf", "Hf", "Hf"], "cartesian_positions_angstrom": [[1.1, -5.097, -15.047], [-5.283, -7.881, -15.191], [-0.594, -2.233, -14.981], [-3.567, -3.746, -14.946], [-0.156, -9.44, -14.833], [-1.64, -6.545, -14.74], [-4.75, -0.941, -14.674], [-4.016, -6.024, -13.567], [-7.125, -0.164, -13.608], [-5.806, -3.212, -13.378], [0.534, -7.252, -13.318], [-1.176, -4.334, -13.15], [-2.666, -1.585, -13.128], [-2.265, -8.757, -12.765], [-4.808, -7.975, -12.086], [0.52, -9.466, -11.791], [-0.117, -2.234, -11.78], [-5.186, -1.233, -11.763], [-3.799, -3.95, -11.75], [-1.842, -6.195, -11.531], [-6.164, -5.445, -11.601], [0.062, -7.403, -10.634], [-3.239, -0.42, -10.607], [-5.827, -3.197, -10.576], [-5.098, -10.036, -10.636], [-2.144, -2.67, -10.603], [-4.046, -6.191, -10.63], [-0.397, -4.724, -9.919], [-3.027, -8.803, -10.109], [-7.625, -0.07, -8.324], [-3.843, -0.006, -8.274], [0.005, -6.859, -8.241], [-3.891, -6.666, -8.33], [-5.86, -3.375, -8.234], [-2.035, -3.27, -8.24], [-1.971, -5.603, -7.507], [-3.86, -8.894, -7.481], [-5.809, -5.616, -7.462], [-3.962, -2.207, -7.443], [0.044, -9.043, -7.434], [-0.056, -2.228, -7.446], [0.0, -2.221, -5.104], [0.0, -8.883, -5.104], [-3.846, -2.221, -5.104], [-3.846, -8.883, -5.104], [-5.77, -5.552, -5.104], [-1.923, -5.552, -5.104], [-5.77, -1.11, -4.318], [-5.77, -7.773, -4.318], [-1.923, -1.11, -4.318], [-1.923, -7.773, -4.318], [-3.846, -4.442, -4.318], [0.0, -4.442, -4.318], [-5.77, -1.11, -1.963], [-5.77, -7.773, -1.963], [-1.923, -1.11, -1.963], [-1.923, -7.773, -1.963], [-3.846, -4.442, -1.963], [0.0, -4.442, -1.963], [-3.846, 0.0, -1.178], [-3.846, -6.662, -1.178], [0.0, 0.0, -1.178], [0.0, -6.662, -1.178], [-1.923, -3.331, -1.178], [-5.77, -3.331, -1.178], [-3.846, 0.0, 1.178], [-3.846, -6.662, 1.178], [0.0, 0.0, 1.178], [0.0, -6.662, 1.178], [-1.923, -3.331, 1.178], [-5.77, -3.331, 1.178], [0.0, -8.883, 1.963], [-1.923, -5.552, 1.963], [-3.846, -8.883, 1.963], [-5.77, -5.552, 1.963], [0.0, -2.221, 1.963], [-3.846, -2.221, 1.963], [0.0, -8.883, 4.318], [-1.923, -5.552, 4.318], [-3.846, -8.883, 4.318], [-5.77, -5.552, 4.318], [0.0, -2.221, 4.318], [-3.846, -2.221, 4.318], [-5.77, -7.773, 5.104], [0.0, -4.442, 5.104], [-1.923, -7.773, 5.104], [-3.846, -4.442, 5.104], [-5.77, -1.11, 5.104], [-1.923, -1.11, 5.104], [-0.034, -4.356, 7.437], [-5.719, -1.151, 7.452], [-3.881, -4.422, 7.446], [-1.917, -1.064, 7.45], [-5.719, -7.688, 7.44], [-1.835, -7.624, 7.576], [-7.59, 0.006, 8.161], [-1.995, -3.28, 8.206], [-5.801, -3.338, 8.295], [-1.967, -9.941, 8.301], [-3.854, -6.591, 8.349], [0.165, -6.463, 8.425], [0.146, -8.825, 9.674], [-2.822, -7.892, 10.008], [-2.383, -3.469, 10.478], [-5.976, -3.932, 10.576], [-7.498, -0.33, 10.596], [-3.76, -0.46, 10.672], [-5.025, -7.807, 10.789], [0.771, -6.381, 10.873], [-4.071, -5.471, 10.815], [-1.709, -6.041, 11.05], [-4.251, -2.589, 11.729], [-1.707, -1.318, 11.637], [-0.407, -4.039, 11.691], [-3.718, -9.782, 11.927], [-1.112, -8.461, 12.076], [-6.796, -1.994, 12.886], [1.383, -8.988, 12.951], [-3.399, -7.34, 13.066], [-5.343, -4.862, 13.132], [-2.324, -3.598, 13.29], [-3.57, -0.565, 13.637], [-0.363, -6.318, 13.434], [-1.088, -1.354, 14.533], [-4.753, -2.645, 14.886], [-5.83, -6.892, 14.87], [-4.264, -9.723, 14.802], [0.183, -4.127, 14.85], [-1.599, -8.233, 15.076], [-3.12, -5.372, 15.056], [-4.184, -0.428, 16.837], [0.785, -9.129, 16.124], [-3.78, -7.579, 16.392], [-2.282, -3.143, 16.364], [-6.957, -1.883, 16.277], [-0.682, -6.154, 16.492], [-5.317, -4.638, 16.537], [-4.726, -9.66, 17.819], [-1.148, -8.338, 18.145], [-6.014, -6.828, 18.007], [-4.178, -2.673, 18.304], [-1.591, -1.168, 18.039], [-2.92, -5.483, 18.094], [-0.062, -4.006, 17.953], [-3.852, -0.523, 20.079], [1.023, -9.094, 19.55], [-3.548, -7.728, 19.453], [-2.022, -3.337, 19.694], [-6.714, -1.92, 19.374], [-0.509, -6.222, 19.699], [-5.138, -4.741, 19.678]]}}, {"contact_face": "(100)", "contact_strains_percent": [3.5, 2.4], "area_angstrom2": 89.7, "formula": "Hf32Rh42Si100", "electron_barrier_eV": 0.63, "hole_barrier_eV": 0.49, "interface_energy_J_per_m2": -0.07, "depth_of_the_deepest_atom_whose_bonding_differs_from_the_bulks_angstrom": 4.0, "k_mesh": [4, 2, 1], "largest_force_eV_per_angstrom": 0.092, "relaxation_settled": true, "thickest_mixed_layer_angstrom": 1.7, "contact_atoms": 74, "contact_atoms_over_3.6_angstrom_from_the_semiconductors": 40, "structure_from_the_learned_potential": {"lattice_angstrom": [[0.0, 6.662, 0.0], [-13.463, -3.331, 0.0], [5.873, 0.03, 36.111]], "species": ["Rh", "Rh", "Rh", "Rh", "Rh", "Rh", "Rh", "Rh", "Hf", "Hf", "Hf", "Hf", "Hf", "Hf", "Hf", "Hf", "Rh", "Rh", "Rh", "Rh", "Rh", "Rh", "Rh", "Si", "Rh", "Si", "Si", "Si", "Si", "Si", "Si", "Si", "Rh", "Si", "Si", "Si", "Si", "Si", "Si", "Si", "Si", "Si", "Si", "Si", "Si", "Si", "Si", "Si", "Si", "Si", "Si", "Si", "Si", "Si", "Si", "Si", "Si", "Si", "Si", "Si", "Si", "Si", "Si", "Si", "Si", "Si", "Si", "Si", "Si", "Si", "Si", "Si", "Si", "Si", "Si", "Si", "Si", "Si", "Si", "Si", "Si", "Si", "Si", "Si", "Si", "Si", "Si", "Si", "Si", "Si", "Si", "Si", "Si", "Si", "Si", "Si", "Si", "Si", "Si", "Si", "Si", "Si", "Si", "Si", "Si", "Si", "Si", "Si", "Si", "Si", "Si", "Si", "Si", "Si", "Si", "Si", "Si", "Rh", "Si", "Si", "Si", "Si", "Si", "Si", "Si", "Rh", "Si", "Rh", "Rh", "Rh", "Rh", "Rh", "Rh", "Rh", "Hf", "Hf", "Hf", "Hf", "Hf", "Hf", "Hf", "Hf", "Rh", "Rh", "Rh", "Rh", "Rh", "Rh", "Rh", "Rh", "Hf", "Hf", "Hf", "Hf", "Hf", "Hf", "Hf", "Hf", "Rh", "Rh", "Rh", "Rh", "Rh", "Rh", "Rh", "Rh", "Hf", "Hf", "Hf", "Hf", "Hf", "Hf", "Hf", "Hf"], "cartesian_positions_angstrom": [[-11.993, 1.806, -15.266], [-8.619, -1.822, -15.03], [-1.982, 1.264, -15.017], [-5.462, 4.856, -14.863], [-8.873, 1.708, -14.997], [-12.39, -1.749, -14.967], [-2.323, 4.833, -14.822], [-5.71, 1.75, -14.725], [-3.942, 0.061, -13.44], [-7.451, -0.062, -13.416], [-10.46, 3.612, -13.51], [-0.217, 6.179, -13.4], [-0.786, 3.01, -13.285], [-11.097, 0.372, -13.266], [-7.279, 3.333, -13.045], [-3.986, 3.283, -12.822], [-1.953, 1.183, -11.908], [-9.042, 1.589, -11.968], [-2.288, 5.152, -11.903], [-12.338, -1.905, -11.941], [-5.662, 5.23, -11.847], [-5.874, 1.292, -11.788], [-9.423, -1.154, -11.776], [-11.517, 2.41, -11.354], [-13.202, 0.801, -11.18], [-3.913, 0.096, -10.708], [-1.996, 3.15, -10.673], [-5.752, 3.246, -10.589], [-7.542, -0.079, -10.655], [-0.399, -0.156, -10.604], [-9.491, 3.478, -10.637], [-11.199, -0.278, -10.517], [-3.867, 4.381, -9.727], [-3.846, 0.04, -8.319], [-1.931, 3.326, -8.291], [-7.662, 0.008, -8.292], [-0.04, -0.001, -8.274], [-5.773, 3.341, -8.233], [-9.592, 3.357, -8.276], [-11.493, -0.003, -8.217], [-0.001, 4.447, -7.484], [-1.938, 1.114, -7.465], [-5.757, 1.108, -7.47], [-11.545, -2.238, -7.479], [-9.574, 1.132, -7.472], [-7.689, 4.477, -7.457], [-3.836, 4.487, -7.399], [-7.693, 4.442, -5.104], [-3.846, 4.442, -5.104], [-5.77, 1.11, -5.104], [0.0, 4.442, -5.104], [-1.923, 1.11, -5.104], [-9.616, 1.11, -5.104], [-11.539, -2.221, -5.104], [-5.77, -1.11, -4.318], [-1.923, 5.552, -4.318], [-3.846, 2.221, -4.318], [-11.539, 2.221, -4.318], [0.0, 2.221, -4.318], [-7.693, 2.221, -4.318], [-9.616, -1.11, -4.318], [-5.77, -1.11, -1.963], [-1.923, 5.552, -1.963], [-3.846, 2.221, -1.963], [-11.539, 2.221, -1.963], [0.0, 2.221, -1.963], [-7.693, 2.221, -1.963], [-9.616, -1.11, -1.963], [-3.846, 0.0, -1.178], [0.0, 6.662, -1.178], [-1.923, 3.331, -1.178], [-9.616, 3.331, -1.178], [-11.539, 0.0, -1.178], [-5.77, 3.331, -1.178], [-7.693, 0.0, -1.178], [-3.846, 0.0, 1.178], [0.0, 6.662, 1.178], [-1.923, 3.331, 1.178], [-9.616, 3.331, 1.178], [-11.539, 0.0, 1.178], [-5.77, 3.331, 1.178], [-7.693, 0.0, 1.178], [-1.923, 1.11, 1.963], [-11.539, -2.221, 1.963], [0.0, 4.442, 1.963], [-7.693, 4.442, 1.963], [-9.616, 1.11, 1.963], [-3.846, 4.442, 1.963], [-5.77, 1.11, 1.963], [-1.923, 1.11, 4.318], [-11.539, -2.221, 4.318], [0.0, 4.442, 4.318], [-7.693, 4.442, 4.318], [-9.616, 1.11, 4.318], [-3.846, 4.442, 4.318], [-5.77, 1.11, 4.318], [0.0, 2.221, 5.104], [-9.616, -1.11, 5.104], [-11.539, 2.221, 5.104], [-5.77, -1.11, 5.104], [-7.693, 2.221, 5.104], [-1.923, 5.552, 5.104], [-3.846, 2.221, 5.104], [-11.555, 2.167, 7.385], [-13.449, -1.126, 7.458], [-7.696, 2.187, 7.46], [-9.618, -1.102, 7.467], [-3.852, 2.223, 7.486], [-1.938, 5.548, 7.487], [-5.813, -1.132, 7.48], [-1.888, 3.325, 8.244], [-9.615, 3.328, 8.223], [-3.905, -0.003, 8.262], [-5.794, 3.305, 8.287], [-13.461, 3.324, 8.289], [-11.54, -0.046, 8.302], [-7.719, 0.001, 8.31], [-11.509, 2.296, 9.696], [-1.513, 3.503, 10.557], [-4.249, 0.175, 10.589], [-9.643, 3.442, 10.577], [-5.867, 3.194, 10.653], [-11.44, -0.096, 10.68], [-13.334, -3.119, 10.668], [-7.825, 0.174, 10.679], [-2.117, 5.87, 11.174], [-3.846, 4.311, 11.358], [-9.758, 1.415, 11.768], [-13.421, -1.13, 11.844], [-9.471, -1.31, 11.834], [-5.952, 1.218, 11.886], [-6.265, -1.506, 11.926], [-3.034, 1.926, 11.912], [-13.011, 1.564, 11.922], [-8.011, 3.318, 12.904], [-11.336, 3.396, 12.923], [-1.673, 3.86, 13.304], [-1.116, 0.37, 13.259], [-4.28, -0.32, 13.395], [-7.922, 0.099, 13.429], [-11.395, -0.029, 13.409], [-4.874, 3.114, 13.496], [-9.786, 1.771, 14.736], [-6.422, 4.934, 14.951], [-12.995, 1.72, 14.871], [-2.951, 1.631, 14.969], [-9.603, -1.789, 14.832], [-6.095, 1.282, 15.0], [-12.858, -1.732, 14.968], [-3.198, 4.722, 15.262], [-11.313, 3.246, 16.361], [-1.258, -0.142, 16.367], [-4.628, -0.237, 16.658], [-8.07, -0.142, 16.501], [-11.345, -0.081, 16.554], [-1.212, 3.203, 16.414], [-4.717, 3.065, 16.592], [-7.983, 3.141, 16.225], [-9.747, 1.474, 18.12], [-12.982, 1.561, 18.021], [-2.671, 4.968, 18.127], [-6.509, 4.932, 18.048], [-9.714, -1.773, 18.02], [-12.941, -1.795, 18.059], [-2.787, 1.543, 18.046], [-6.441, 1.433, 17.953], [-11.336, 3.148, 19.582], [-1.148, -0.035, 19.612], [-4.554, -0.045, 19.752], [-8.002, -0.042, 19.731], [-11.341, -0.228, 19.903], [-1.175, 3.261, 19.652], [-4.537, 3.412, 19.495], [-7.994, 3.204, 19.487]]}, "structure_relaxed_in_r2scan": {"lattice_angstrom": [[0.0, 6.662, 0.0], [-13.463, -3.331, 0.0], [5.868, 0.112, 36.143]], "species": ["Rh", "Rh", "Rh", "Rh", "Rh", "Rh", "Rh", "Rh", "Hf", "Hf", "Hf", "Hf", "Hf", "Hf", "Hf", "Hf", "Rh", "Rh", "Rh", "Rh", "Rh", "Rh", "Rh", "Si", "Rh", "Si", "Si", "Si", "Si", "Si", "Si", "Si", "Rh", "Si", "Si", "Si", "Si", "Si", "Si", "Si", "Si", "Si", "Si", "Si", "Si", "Si", "Si", "Si", "Si", "Si", "Si", "Si", "Si", "Si", "Si", "Si", "Si", "Si", "Si", "Si", "Si", "Si", "Si", "Si", "Si", "Si", "Si", "Si", "Si", "Si", "Si", "Si", "Si", "Si", "Si", "Si", "Si", "Si", "Si", "Si", "Si", "Si", "Si", "Si", "Si", "Si", "Si", "Si", "Si", "Si", "Si", "Si", "Si", "Si", "Si", "Si", "Si", "Si", "Si", "Si", "Si", "Si", "Si", "Si", "Si", "Si", "Si", "Si", "Si", "Si", "Si", "Si", "Si", "Si", "Si", "Si", "Si", "Rh", "Si", "Si", "Si", "Si", "Si", "Si", "Si", "Rh", "Si", "Rh", "Rh", "Rh", "Rh", "Rh", "Rh", "Rh", "Hf", "Hf", "Hf", "Hf", "Hf", "Hf", "Hf", "Hf", "Rh", "Rh", "Rh", "Rh", "Rh", "Rh", "Rh", "Rh", "Hf", "Hf", "Hf", "Hf", "Hf", "Hf", "Hf", "Hf", "Rh", "Rh", "Rh", "Rh", "Rh", "Rh", "Rh", "Rh", "Hf", "Hf", "Hf", "Hf", "Hf", "Hf", "Hf", "Hf"], "cartesian_positions_angstrom": [[-11.966, 1.744, -15.294], [-8.614, -1.802, -15.059], [-1.917, 1.17, -15.101], [-5.504, 4.892, -14.868], [-8.87, 1.631, -15.006], [-12.326, -1.852, -15.084], [-2.371, 4.792, -14.791], [-5.755, 1.792, -14.655], [-3.9, 0.115, -13.471], [-7.481, -0.119, -13.328], [-10.415, 3.666, -13.506], [-0.218, 6.147, -13.429], [-0.776, 2.978, -13.34], [-11.069, 0.426, -13.232], [-7.239, 3.349, -12.996], [-3.955, 3.244, -12.774], [-1.944, 1.197, -11.929], [-8.994, 1.639, -11.988], [-2.338, 5.188, -11.886], [-12.34, -1.854, -11.982], [-5.533, 5.26, -11.842], [-5.936, 1.29, -11.707], [-9.508, -1.107, -11.63], [-11.538, 2.447, -11.402], [-13.246, 0.855, -11.247], [-3.902, 0.18, -10.733], [-1.962, 3.168, -10.692], [-5.718, 3.258, -10.579], [-7.554, -0.102, -10.614], [-0.407, -0.127, -10.631], [-9.505, 3.468, -10.61], [-11.322, -0.265, -10.471], [-3.859, 4.372, -9.712], [-3.856, 0.067, -8.338], [-1.927, 3.33, -8.293], [-7.667, 0.0, -8.27], [-0.056, 0.009, -8.294], [-5.78, 3.352, -8.22], [-9.608, 3.363, -8.254], [-11.517, 0.02, -8.17], [-0.024, 4.464, -7.479], [-1.952, 1.122, -7.468], [-5.761, 1.117, -7.467], [-11.563, -2.233, -7.48], [-9.577, 1.129, -7.47], [-7.696, 4.472, -7.449], [-3.837, 4.503, -7.398], [-7.693, 4.442, -5.104], [-3.846, 4.442, -5.104], [-5.77, 1.11, -5.104], [0.0, 4.442, -5.104], [-1.923, 1.11, -5.104], [-9.616, 1.11, -5.104], [-11.539, -2.221, -5.104], [-5.77, -1.11, -4.318], [-1.923, 5.552, -4.318], [-3.846, 2.221, -4.318], [-11.539, 2.221, -4.318], [0.0, 2.221, -4.318], [-7.693, 2.221, -4.318], [-9.616, -1.11, -4.318], [-5.77, -1.11, -1.963], [-1.923, 5.552, -1.963], [-3.846, 2.221, -1.963], [-11.539, 2.221, -1.963], [0.0, 2.221, -1.963], [-7.693, 2.221, -1.963], [-9.616, -1.11, -1.963], [-3.846, 0.0, -1.178], [0.0, 6.662, -1.178], [-1.923, 3.331, -1.178], [-9.616, 3.331, -1.178], [-11.539, 0.0, -1.178], [-5.77, 3.331, -1.178], [-7.693, 0.0, -1.178], [-3.846, 0.0, 1.178], [0.0, 6.662, 1.178], [-1.923, 3.331, 1.178], [-9.616, 3.331, 1.178], [-11.539, 0.0, 1.178], [-5.77, 3.331, 1.178], [-7.693, 0.0, 1.178], [-1.923, 1.11, 1.963], [-11.539, -2.221, 1.963], [0.0, 4.442, 1.963], [-7.693, 4.442, 1.963], [-9.616, 1.11, 1.963], [-3.846, 4.442, 1.963], [-5.77, 1.11, 1.963], [-1.923, 1.11, 4.318], [-11.539, -2.221, 4.318], [0.0, 4.442, 4.318], [-7.693, 4.442, 4.318], [-9.616, 1.11, 4.318], [-3.846, 4.442, 4.318], [-5.77, 1.11, 4.318], [0.0, 2.221, 5.104], [-9.616, -1.11, 5.104], [-11.539, 2.221, 5.104], [-5.77, -1.11, 5.104], [-7.693, 2.221, 5.104], [-1.923, 5.552, 5.104], [-3.846, 2.221, 5.104], [-11.567, 2.161, 7.389], [-13.443, -1.138, 7.45], [-7.701, 2.181, 7.456], [-9.621, -1.106, 7.47], [-3.858, 2.199, 7.482], [-1.936, 5.527, 7.482], [-5.835, -1.142, 7.482], [-1.893, 3.295, 8.228], [-9.617, 3.317, 8.204], [-3.907, -0.044, 8.222], [-5.796, 3.286, 8.28], [-13.485, 3.325, 8.281], [-11.544, -0.07, 8.309], [-7.73, 0.006, 8.325], [-11.525, 2.324, 9.686], [-1.533, 3.366, 10.541], [-4.167, 0.128, 10.544], [-9.639, 3.424, 10.565], [-5.898, 3.139, 10.648], [-11.481, -0.195, 10.686], [-13.389, -3.152, 10.67], [-7.856, 0.163, 10.687], [-2.085, 5.731, 11.147], [-3.856, 4.231, 11.376], [-9.846, 1.355, 11.663], [-13.414, -1.161, 11.868], [-9.46, -1.34, 11.832], [-5.908, 1.124, 11.826], [-6.379, -1.559, 11.878], [-2.993, 1.74, 11.955], [-12.949, 1.532, 11.937], [-8.041, 3.29, 12.894], [-11.363, 3.487, 12.826], [-1.715, 3.79, 13.236], [-1.12, 0.246, 13.274], [-4.304, -0.501, 13.343], [-7.906, 0.116, 13.445], [-11.388, -0.004, 13.406], [-4.889, 2.968, 13.404], [-9.788, 1.982, 14.634], [-6.447, 4.905, 14.894], [-13.006, 1.667, 14.956], [-2.9, 1.595, 15.015], [-9.682, -1.599, 14.886], [-6.038, 1.258, 15.032], [-12.942, -1.655, 14.982], [-2.668, 5.156, 15.231], [-11.245, 3.292, 16.35], [-1.067, 0.044, 16.544], [-4.553, -0.199, 16.601], [-7.976, 0.023, 16.593], [-11.279, -0.021, 16.555], [-1.185, 3.303, 16.464], [-4.574, 3.276, 16.375], [-7.958, 3.233, 16.195], [-9.841, 1.376, 18.267], [-12.967, 1.57, 18.083], [-2.622, 5.072, 18.153], [-6.556, 4.919, 17.994], [-9.695, -1.775, 18.006], [-12.9, -1.67, 18.111], [-2.835, 1.623, 18.082], [-6.01, 1.634, 17.947], [-11.328, 3.157, 19.588], [-1.125, 0.065, 19.722], [-4.561, -0.024, 19.726], [-7.963, -0.042, 19.711], [-11.326, -0.248, 19.999], [-1.184, 3.328, 19.703], [-4.543, 3.46, 19.434], [-8.002, 3.124, 19.439]]}}, {"contact_face": "(111)", "contact_strains_percent": [-3.5, -3.5], "area_angstrom2": 51.3, "formula": "Hf19Rh23Si63", "electron_barrier_eV": 0.61, "hole_barrier_eV": 0.51, "interface_energy_J_per_m2": -0.33, "rough_electron_barriers_at_the_semiconductors_upper_and_lower_faces_from_the_field_in_its_middle_eV": [0.9, 0.32], "depth_of_the_deepest_atom_whose_bonding_differs_from_the_bulks_angstrom": 3.9, "k_mesh": [4, 4, 1], "largest_force_eV_per_angstrom": 0.079, "relaxation_settled": true, "thickest_mixed_layer_angstrom": 2.9, "contact_atoms": 42, "contact_atoms_over_3.6_angstrom_from_the_semiconductors": 18, "structure_from_the_learned_potential": {"lattice_angstrom": [[7.693, 0.0, 0.0], [-3.846, 6.662, 0.0], [0.299, 1.493, 37.138]], "species": ["Hf", "Hf", "Hf", "Rh", "Rh", "Rh", "Hf", "Hf", "Hf", "Si", "Rh", "Si", "Si", "Rh", "Si", "Rh", "Si", "Si", "Si", "Si", "Hf", "Si", "Si", "Si", "Si", "Si", "Si", "Si", "Si", "Si", "Si", "Si", "Si", "Si", "Si", "Si", "Si", "Si", "Si", "Si", "Si", "Si", "Si", "Si", "Si", "Si", "Si", "Si", "Si", "Si", "Si", "Si", "Si", "Si", "Si", "Si", "Si", "Si", "Si", "Si", "Si", "Si", "Si", "Si", "Si", "Si", "Si", "Si", "Si", "Rh", "Si", "Si", "Rh", "Si", "Si", "Rh", "Si", "Si", "Si", "Rh", "Rh", "Hf", "Hf", "Hf", "Rh", "Rh", "Rh", "Hf", "Hf", "Hf", "Rh", "Rh", "Rh", "Hf", "Hf", "Hf", "Rh", "Rh", "Rh", "Hf", "Hf", "Hf", "Rh", "Rh", "Rh"], "cartesian_positions_angstrom": [[3.072, 5.364, -15.806], [-0.809, 3.043, -15.497], [2.88, 0.893, -15.332], [5.585, 0.883, -15.015], [1.744, 3.232, -15.033], [-2.133, 5.177, -14.777], [0.77, 5.323, -13.45], [3.686, 3.682, -13.228], [-0.187, 0.216, -13.08], [4.812, 1.291, -12.816], [-1.23, 3.014, -12.66], [1.14, 2.607, -12.765], [-1.788, 5.347, -12.432], [2.643, 0.913, -11.782], [2.411, 5.269, -11.232], [4.622, 4.326, -10.711], [6.56, 1.666, -10.706], [2.452, 2.955, -10.521], [0.727, 0.063, -10.465], [4.568, 0.326, -10.451], [-0.092, 4.34, -10.345], [5.615, 3.371, -8.532], [1.933, 3.282, -8.229], [0.041, 0.05, -8.202], [0.043, 6.626, -8.195], [5.784, 1.191, -7.491], [-0.083, 4.359, -7.502], [3.824, 4.487, -7.451], [1.963, 1.083, -7.422], [1.923, 1.11, -5.104], [0.0, 4.442, -5.104], [5.77, 1.11, -5.104], [3.846, 4.442, -5.104], [3.846, 2.221, -4.318], [1.923, 5.552, -4.318], [0.0, 2.221, -4.318], [-1.923, 5.552, -4.318], [3.846, 2.221, -1.963], [1.923, 5.552, -1.963], [0.0, 2.221, -1.963], [-1.923, 5.552, -1.963], [-1.923, 3.331, -1.178], [-3.846, 6.662, -1.178], [1.923, 3.331, -1.178], [0.0, 6.662, -1.178], [-1.923, 3.331, 1.178], [-3.846, 6.662, 1.178], [1.923, 3.331, 1.178], [0.0, 6.662, 1.178], [0.0, 4.442, 1.963], [1.923, 1.11, 1.963], [3.846, 4.442, 1.963], [5.77, 1.11, 1.963], [0.0, 4.442, 4.318], [1.923, 1.11, 4.318], [3.846, 4.442, 4.318], [5.77, 1.11, 4.318], [1.923, 5.552, 5.104], [3.846, 2.221, 5.104], [-1.923, 5.552, 5.104], [0.0, 2.221, 5.104], [-0.005, 2.173, 7.438], [-1.894, 5.526, 7.418], [2.002, 5.644, 7.467], [3.969, 2.309, 7.598], [1.889, 3.373, 8.08], [3.833, 0.018, 8.217], [-3.73, 6.65, 8.366], [-1.745, 3.404, 8.457], [2.637, 1.79, 9.887], [1.143, 3.758, 10.28], [-0.555, 6.16, 10.481], [-3.03, 6.33, 10.634], [2.387, 5.819, 10.696], [4.67, 2.473, 10.764], [-1.19, 3.938, 10.824], [0.85, 1.742, 11.803], [4.232, 4.518, 12.146], [4.761, 0.511, 12.168], [3.135, 2.427, 12.75], [3.14, 6.615, 12.94], [1.255, 4.437, 12.868], [-1.569, 6.254, 13.201], [6.092, 2.635, 13.305], [0.779, 2.018, 14.345], [4.54, 4.477, 14.6], [4.635, 0.204, 14.578], [3.186, 2.374, 15.362], [3.278, 6.656, 15.532], [-0.27, 4.457, 15.518], [2.09, 4.546, 16.797], [-1.748, 6.621, 16.182], [5.969, 2.326, 16.254], [0.896, 2.164, 17.485], [4.639, 4.447, 17.471], [0.636, 6.99, 17.443], [3.343, 6.802, 18.516], [3.272, 2.37, 18.9], [-0.527, 4.501, 18.255], [1.928, 4.66, 19.45], [-1.703, 6.678, 19.528], [5.87, 2.372, 19.452], [0.752, 2.382, 20.385], [4.594, 4.551, 20.44], [0.663, 6.91, 20.684]]}, "structure_relaxed_in_r2scan": {"lattice_angstrom": [[7.693, 0.0, 0.0], [-3.846, 6.662, 0.0], [0.395, 1.819, 37.202]], "species": ["Hf", "Hf", "Hf", "Rh", "Rh", "Rh", "Hf", "Hf", "Hf", "Si", "Rh", "Si", "Si", "Rh", "Si", "Rh", "Si", "Si", "Si", "Si", "Hf", "Si", "Si", "Si", "Si", "Si", "Si", "Si", "Si", "Si", "Si", "Si", "Si", "Si", "Si", "Si", "Si", "Si", "Si", "Si", "Si", "Si", "Si", "Si", "Si", "Si", "Si", "Si", "Si", "Si", "Si", "Si", "Si", "Si", "Si", "Si", "Si", "Si", "Si", "Si", "Si", "Si", "Si", "Si", "Si", "Si", "Si", "Si", "Si", "Rh", "Si", "Si", "Rh", "Si", "Si", "Rh", "Si", "Si", "Si", "Rh", "Rh", "Hf", "Hf", "Hf", "Rh", "Rh", "Rh", "Hf", "Hf", "Hf", "Rh", "Rh", "Rh", "Hf", "Hf", "Hf", "Rh", "Rh", "Rh", "Hf", "Hf", "Hf", "Rh", "Rh", "Rh"], "cartesian_positions_angstrom": [[2.786, 5.261, -15.824], [-1.121, 3.017, -15.341], [2.697, 0.868, -15.334], [5.35, 0.761, -15.161], [1.45, 3.136, -14.923], [-2.352, 5.228, -14.797], [0.669, 5.451, -13.397], [3.556, 3.772, -13.23], [-0.306, 0.397, -13.235], [4.816, 1.433, -12.924], [-1.3, 3.194, -12.538], [1.033, 2.825, -12.516], [-1.936, 5.486, -12.443], [2.564, 1.039, -11.873], [2.419, 5.364, -11.293], [4.574, 4.391, -10.681], [6.477, 1.796, -10.671], [2.446, 3.063, -10.488], [0.616, 0.16, -10.572], [4.521, 0.377, -10.6], [-0.08, 4.423, -10.267], [5.645, 3.38, -8.522], [1.95, 3.281, -8.209], [0.044, 0.05, -8.245], [0.058, 6.618, -8.244], [5.782, 1.189, -7.497], [-0.08, 4.365, -7.473], [3.843, 4.492, -7.455], [1.972, 1.072, -7.431], [1.923, 1.11, -5.104], [0.0, 4.442, -5.104], [5.77, 1.11, -5.104], [3.846, 4.442, -5.104], [3.846, 2.221, -4.318], [1.923, 5.552, -4.318], [0.0, 2.221, -4.318], [-1.923, 5.552, -4.318], [3.846, 2.221, -1.963], [1.923, 5.552, -1.963], [0.0, 2.221, -1.963], [-1.923, 5.552, -1.963], [-1.923, 3.331, -1.178], [-3.846, 6.662, -1.178], [1.923, 3.331, -1.178], [0.0, 6.662, -1.178], [-1.923, 3.331, 1.178], [-3.846, 6.662, 1.178], [1.923, 3.331, 1.178], [0.0, 6.662, 1.178], [0.0, 4.442, 1.963], [1.923, 1.11, 1.963], [3.846, 4.442, 1.963], [5.77, 1.11, 1.963], [0.0, 4.442, 4.318], [1.923, 1.11, 4.318], [3.846, 4.442, 4.318], [5.77, 1.11, 4.318], [1.923, 5.552, 5.104], [3.846, 2.221, 5.104], [-1.923, 5.552, 5.104], [0.0, 2.221, 5.104], [0.0, 2.214, 7.438], [-1.881, 5.527, 7.414], [2.037, 5.684, 7.464], [3.994, 2.321, 7.558], [1.899, 3.425, 8.034], [3.861, -0.017, 8.233], [-3.69, 6.69, 8.396], [-1.764, 3.416, 8.43], [2.748, 1.703, 9.636], [1.241, 3.643, 10.292], [-0.756, 6.12, 10.539], [-3.215, 6.456, 10.776], [2.234, 5.87, 10.693], [4.475, 2.698, 10.829], [-1.149, 3.808, 10.826], [0.139, 1.856, 11.84], [3.747, 4.55, 12.513], [4.426, 0.702, 12.254], [2.479, 2.496, 12.254], [2.796, 6.686, 13.002], [0.759, 4.625, 12.734], [-1.914, 6.586, 13.308], [5.74, 2.786, 13.439], [0.477, 2.233, 14.308], [4.539, 4.782, 14.835], [4.379, 0.432, 14.682], [2.889, 2.78, 15.089], [3.063, 6.919, 15.633], [-0.418, 4.716, 15.578], [1.902, 4.887, 16.867], [-1.951, 6.971, 16.285], [5.832, 2.594, 16.382], [0.881, 2.464, 17.512], [4.385, 4.623, 17.582], [0.387, 7.436, 17.508], [3.209, 7.096, 18.508], [3.128, 2.641, 19.155], [-0.692, 4.849, 18.204], [1.683, 4.901, 19.558], [-1.899, 6.918, 19.58], [5.875, 2.718, 19.432], [0.629, 2.645, 20.651], [4.446, 4.845, 20.544], [0.526, 7.103, 20.644]]}}], "notes_on_the_results": {"notes": ["at hole barriers under 0.25 eV the Fermi level is inside r²SCAN's own valence band, whose holes may hold the barrier up", "in 3 of its 4 cells the two crystals have mixed, so the interface isn't abrupt: the barrier there is that of the mixed layer found, and not of the contact's own crystal and face, and the interface energy includes the heat of that reaction, as far as this thin cell and short search let it go", "the search could add or remove atoms at the chemical potentials given, as if from a reservoir, and the interface energy includes what that gained; had the two crystals been their only source, with pure elements left over, the same cells would give 0.62 J/m², or less if those elements reacted in turn"]}, "run_times": ["structure search with the learned potential PET-MAD, 7 runs (99 to 184 atoms): 522 to 752 s each on 16 vCPUs (AMD EPYC).", "r²SCAN relaxation in our DFT code, 4 runs (105 to 174 atoms): 241 to 642 s each on 16 vCPUs (AMD EPYC, Intel Xeon).", "r²SCAN single point in our DFT code (131 atoms): 1,654 s on 16 vCPUs (Intel Xeon).", "r²SCAN single point in our DFT code, 3 runs (105 to 174 atoms): 181 to 300 s each on 16 vCPUs (AMD EPYC, Intel Xeon)."]}